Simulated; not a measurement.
{"series": "addition to dangling bonds, as the crystal changes (reaction: SiH₂(g) → SiH₂*; face: (001)-2×1; cover of the other sites: Cl; site: the two atoms of one dimer)", "what_changes": "the crystal", "about": "These values are gathered from the members' own records, and the series may have further members that aren't given here. A pair of members is compared in the methods that have both. The methods disagree on it if two put it in opposite orders, each by more than any stated margin, and it's otherwise too close to tell if one is within that margin. Signs are counted likewise. A percentage is null where the mean size is within the margin. Agreement between methods doesn't show that they're right.", "quantities": [{"quantity": "the largest rise on the whole way from the reactants to the products, any desorption included, in eV", "methods_and_checks": ["Plane-wave PAW DFT on slabs in the DFT code, with no zero-point terms. A learned potential proposed the structures, r²SCAN+rVV10 converged them, and any other method is a single point on those. This sort of step missed our check against measurements. Against the measured activation energy of acetylene's sticking on Si(001), with zero-point terms added and the lowest of our mechanisms, r²SCAN+rVV10 was 0.50 eV too low (311% of its size). On the same structures the error was 0.48 eV (302%) in HSE06-D3(BJ), 0.41 eV (255%) in rev-vdW-DF2, 0.01 eV (6%) in RPBE. An apparent activation energy of sticking is only a rough measure of the saddle's energy from the gas. RPBE has no dispersion term, so can put a state that dispersion binds, as it does a large adsorbed molecule, far too high. The methods' agreement is therefore also counted without it. A value “on a cluster” is a hybrid's on the slab, corrected to the named method on a cluster that is cut from it, and so isn't independent of that hybrid's."], "members": [{"member": "Ge, at the two atoms of one dimer (bare Ge and bare Ge)", "note": "No saddle was found. Its own record lists a doubt.", "r²SCAN+rVV10": 0.0}, {"member": "Si, at the two atoms of one dimer (bare Si and bare Si)", "note": "No saddle was found. Its own record lists a doubt.", "r²SCAN+rVV10": 0.0}]}, {"quantity": "the reaction energy, in eV", "methods_and_checks": ["Plane-wave PAW DFT on slabs in the DFT code, with no zero-point terms. A learned potential proposed the structures, r²SCAN+rVV10 converged them, and any other method is a single point on those. This sort of step missed our check against measurements. Against the measured activation energy of acetylene's sticking on Si(001), with zero-point terms added and the lowest of our mechanisms, r²SCAN+rVV10 was 0.50 eV too low (311% of its size). On the same structures the error was 0.48 eV (302%) in HSE06-D3(BJ), 0.41 eV (255%) in rev-vdW-DF2, 0.01 eV (6%) in RPBE. An apparent activation energy of sticking is only a rough measure of the saddle's energy from the gas. RPBE has no dispersion term, so can put a state that dispersion binds, as it does a large adsorbed molecule, far too high. The methods' agreement is therefore also counted without it. A value “on a cluster” is a hybrid's on the slab, corrected to the named method on a cluster that is cut from it, and so isn't independent of that hybrid's."], "members": [{"member": "Ge, at the two atoms of one dimer (bare Ge and bare Ge)", "note": "Its own record lists a doubt.", "r²SCAN+rVV10": -3.39, "HSE06-D3(BJ)": -3.34, "rev-vdW-DF2": -2.79, "RPBE": -2.39, "ωB97M-V on a cluster": -3.03}, {"member": "Si, at the two atoms of one dimer (bare Si and bare Si)", "note": "Its own record lists a doubt.", "r²SCAN+rVV10": -3.95, "CCSD(T) on a cluster": -3.64, "HSE06-D3(BJ)": -3.91, "rev-vdW-DF2": -3.52, "RPBE": -3.11, "ωB97M-V on a cluster": -3.57}], "agreement": {"margin": 0.03, "all methods but RPBE and ωB97M-V on a cluster and CCSD(T) on a cluster": {"on_each_member's_sign": {"agree": 2, "disagree": 0}, "on_each_pair's_order": {"agree": 1, "disagree": 0}}, "all methods": {"on_each_member's_sign": {"agree": 2, "disagree": 0}, "on_each_pair's_order": {"agree": 1, "disagree": 0}}, "HSE06-D3(BJ) against r²SCAN+rVV10": {"on_each_member's_sign": {"agree": 2, "disagree": 0}, "on_each_pair's_order": {"agree": 1, "disagree": 0}, "mean_difference": 0.045, "mean_absolute_difference_as_percent_of_the_mean_size": 1.2, "mean_absolute_difference_in_changes_between_members_as_percent_of_their_mean_size": 1.8}, "rev-vdW-DF2 against r²SCAN+rVV10": {"on_each_member's_sign": {"agree": 2, "disagree": 0}, "on_each_pair's_order": {"agree": 1, "disagree": 0}, "mean_difference": 0.515, "mean_absolute_difference_as_percent_of_the_mean_size": 14.0, "mean_absolute_difference_in_changes_between_members_as_percent_of_their_mean_size": 30.4}, "RPBE against r²SCAN+rVV10": {"on_each_member's_sign": {"agree": 2, "disagree": 0}, "on_each_pair's_order": {"agree": 1, "disagree": 0}, "mean_difference": 0.92, "mean_absolute_difference_as_percent_of_the_mean_size": 25.1, "mean_absolute_difference_in_changes_between_members_as_percent_of_their_mean_size": 28.6}, "ωB97M-V on a cluster against r²SCAN+rVV10": {"on_each_member's_sign": {"agree": 2, "disagree": 0}, "on_each_pair's_order": {"agree": 1, "disagree": 0}, "mean_difference": 0.37, "mean_absolute_difference_as_percent_of_the_mean_size": 10.1, "mean_absolute_difference_in_changes_between_members_as_percent_of_their_mean_size": 3.6}}}]}